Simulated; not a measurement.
{"formula": "K2Pu2ZrSe6", "space_group": "C2/m", "property": "refractive index and optical absorption", "method": {"name": "r²SCAN+rVV10 by independent particles, moved to HSE06's gap, without excitons, local fields, phonons or spin–orbit coupling", "program": "dft", "known_error": "We have no test on magnets, and in our tests on 54 other crystals with direct gaps over 1.2 eV, it missed the refractive index measured below the gap by 3% on average."}, "notes": ["Spin–orbit coupling, which is left out, splits a partly filled f shell, and may change the gap and this spectrum markedly.", "The onsets share the error of HSE06's gap. We have no test on such magnets, and in our tests on four magnetic dioxides of actinides HSE06 missed the measured gap by 0.3 eV on average.", "The remaining notes are on the crystal's structure and ground state.", "A partly filled 5f shell has several states in r²SCAN, and a calculation can end in one that is up to 0.1 eV per atom above the lowest, with another gap and another ranking of the magnetic orders.", "r²SCAN puts the filled 5f levels of plutonium too high and the empty ones too low, so the real gap may be much wider than r²SCAN's.", "r²SCAN+rVV10 can choose the wrong magnetic order, or give one to a crystal that really has none."], "caution": "Some of these results are doubtful; see the notes after them.", "structure": {"cell": {"a": 7.231, "b": 12.281, "c": 8.008, "beta": 107.86}, "sites": [["K", "4g", 0, 0.1714, 0], ["Pu", "4h", 0, 0.3333, 0.5], ["Zr", "2c", 0, 0, 0.5], ["Se", "4i", 0.2415, 0, 0.298], ["Se", "8j", 0.2274, 0.1563, 0.7039]], "relaxed_in": "r²SCAN+rVV10", "starting_structure": "a calculated one from the Alexandria database"}, "values": {"refractive_index_at_long_wavelengths": 2.37, "electronic_permittivity": 5.63, "refractive_index_at_589_nm": 2.65, "refractive_index_at_589_nm_by_polarisation": {"nearly perpendicular to the ab plane": 2.23, "at 4° from a": 2.79, "along b": 2.89}, "birefringence_at_long_wavelengths": 0.364, "birefringence_at_589_nm": 0.66, "abbe_number": null, "onset_of_direct_absorption_at_1_per_μm_eV": 2.3, "onset_above_band_gap_eV": 0.9, "onset_of_direct_absorption_at_10_per_μm_eV": 2.56, "direct_absorption_at_589_nm_per_μm": 0.051, "efficiency_of_an_ideal_solar_cell_0.5_μm_thick_by_direct_absorption_percent": 9.6}, "ground_state": {"method": "r²SCAN+rVV10", "program": "dft", "energy_above_hull_meV_per_atom": 16, "magnetic_order": "ferromagnetic", "kind_of_order_is_decided_in_this_method": false}, "notes_on_the_results": {"notes": ["Every transition is moved up by 1.53 eV, which makes the least direct gap 2.07 eV, as in HSE06. The band gap in HSE06 is 1.40 eV, and without phonons nothing is absorbed between the two.", "The transition across r²SCAN+rVV10's least direct gap, at Γ, is forbidden or nearly so: its Kane energy 2|p|²/m is under 0.01 eV. The first transition at that point whose mean Kane energy is 1 eV or more lies 2.25 eV higher.", "Some polarisation reaches 1 per μm at 2.29 eV, and at 2.65 eV all of them do, a spread of 0.36 eV. The first polarisation lies along b and the last at 8° from c, 90° apart.", "Up to 9 eV, the mean ε₂, smoothed by 0.1 eV, has peaks of 4.1 at 3.1 eV and 7.5 at 4.5 eV.", "Light of 589 nm lies above the direct gap, so the index there is the real part of a complex one, which we haven't tested and which can change fast with the wavelength. The mean index rises by 0.3873 from 656 to 486 nm, for an Abbe number of 4.3, which doesn't count, since the crystal absorbs at or near those wavelengths.", "Sunlight (AM1.5G) offers 32.7 mA/cm² above the band gap of 1.40 eV, of which a film 500 nm thick on a mirror, with no reflection at its front, absorbs 9.7 by direct transitions. With only the radiative loss of a perfect absorber with that gap, a film's efficiency would be 9.6%. With so indirect a gap a real film also absorbs with a phonon's help, as silicon does, and could be far more efficient. That is as uncertain as the absorption near the edge.", "The shift exceeds the gap that it corrects, so the strength of the absorption near the edge is uncertain. Where that absorption is strong, the index is uncertain too, even at long wavelengths. In a magnet one shift for all transitions is crude, and those within an ion's own shell, which colour many such crystals, are missing. With Pu, spin–orbit coupling could lower the edge by anything from almost nothing to about 1.2 eV, and no value from this spectrum is corrected for that. If p, d or f levels of Pu form a band edge, spin–orbit coupling mixes them, which can brighten a weak or forbidden transition, though not one that parity forbids, and can shrink the spread between polarisations. r²SCAN+rVV10 misplaces the f levels of Pu, so the transitions from or to them are unreliable.", "The remaining notes are on the crystal's structure and ground state.", "The ground state's moments on plutonium are the spins alone, without the orbital moments that spin–orbit coupling brings. The real moments on plutonium, and their order, may be quite different, or they may vanish.", "The magnetic order is undecided, since the lowest states are too close to rank with confidence."]}, "run_times": {"this_property": ["HSE06 single point with band energies, 2 runs (11 atoms, 3×3×3 k-mesh, bands at 6 k-points, spin-polarised): 6.1 to 11 min each on 16 vCPUs (Intel Xeon).", "PBEsol+U single point, 2 runs (11 atoms, 8 k-points, spin-polarised): 16 to 31 s each on 4 vCPUs (Intel Xeon).", "PBEsol+U search for the lowest filling of the orbitals (11 atoms, 8 k-points, spin-polarised, light settings): 1.9 min on 4 vCPUs (Intel Xeon).", "r²SCAN+rVV10 single point with independent-particle optics, 2 runs (11 atoms, 192 k-points, spin-polarised): 2.3 min (1 k-point for the optics, 47 empty bands) and 20 min (89 empty bands, k·p interpolation between the k-points) on 16 vCPUs (Intel Xeon).", "Together these used 11 vCPU-hours."]}}